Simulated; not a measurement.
{"formula": "TiCoCu", "space_group": "Cmcm", "property": "electric field gradients and quadrupole couplings", "method": {"name": "r²SCAN", "program": "dft", "known_error": "In our tests on 74 crystals, 83 quadrupole couplings of various elements lay typically 10% from the measured ones, and within 25% four times in five, though small ones can be far off."}, "notes": ["The gradients are for atoms at rest. Vzz is the tensor's principal value of largest size. A coupling is the size of eQVzz/h, for the isotope's tabulated quadrupole moment Q (Stone, IAEA, INDC(NDS)-0833, 2021).", "The remaining notes are on the crystal's structure and ground state.", "r²SCAN puts the magnetic metals Cr, Fe and Co too low in energy beside many of their compounds, so one that has been made can seem unstable, most of all where that element is among its competing phases."], "caution": "Some of these results are doubtful; see the notes after them.", "values": {"sites": {"Ti": {"Vzz_1e21_V_per_m2": 1.56, "asymmetry": 0.98, "isotope": "49Ti", "quadrupole_coupling_size_MHz": 9.32, "highest_NQR_line_MHz": 1.79}, "Co": {"Vzz_1e21_V_per_m2": -3.88, "asymmetry": 0.85, "isotope": "59Co", "quadrupole_coupling_size_MHz": 39.4, "highest_NQR_line_MHz": 7.78}, "Cu": {"Vzz_1e21_V_per_m2": 4.09, "asymmetry": 0.05, "Vzz_axis": "at 56° to its shortest bond (to Cu)", "isotope": "63Cu", "quadrupole_coupling_size_MHz": 21.8, "highest_NQR_line_MHz": 10.9}}}, "structure": {"cell": {"a": 3.969, "b": 8.06, "c": 4.726}, "sites": [["Ti", "4c", 0, 0.2999, 0.25], ["Co", "4c", 0, 0.6095, 0.25], ["Cu", "4a", 0, 0, 0]], "relaxed_in": "r²SCAN", "starting_structure": "a guess, made by putting other elements into a known structure and scaling its cell"}, "ground_state": {"method": "r²SCAN", "program": "dft", "energy_above_hull_meV_per_atom": 164, "magnetic_order": "none"}, "notes_on_the_results": {"notes": ["Among the atoms of Cu, Vzz lies along 2 different directions.", "By Löwdin's projections, Cu's d orbitals hold 9.69 electrons, and dxy + dx²−y² − (dxz + dyz)/2 − dz² is −0.04, with z along the axis of Vzz. These counts move charge from anions to cations, so they compare only between sites with like neighbours, and to about 0.03 electron. A positive imbalance makes Vzz more positive, but uneven p orbitals, which aren't counted, often outweigh it.", "At Ti and Co, a coarser mesh of k-points may change the gradient by up to a quarter, or by 0.04 × 10²¹ V/m² where it is small.", "Where the asymmetry is near 1, Vzz's sign and axis say little.", "The remaining notes are on the crystal's structure and ground state.", "Another structure of this formula, one from Alexandria in space group Cmcm too but with its atoms arranged differently, lies 100 meV per atom below the crystal."]}, "run_times": {"this_property": ["r²SCAN single point with electric field gradients (6 atoms, 5,376 k-points): 36 s on 16 vCPUs (Intel Xeon).", "r²SCAN single point with electric field gradients (6 atoms, 2,640 k-points): 80 s on 4 vCPUs (Intel Xeon).", "r²SCAN single point (6 atoms, 1,280 k-points): 50 s on 4 vCPUs (Intel Xeon).", "Together these used 18 vCPU-minutes."]}}